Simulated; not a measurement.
{"material": "CoIn3", "space_group": "P4_2/mnm (136)", "method": "Plane-wave PAW DFT in our DFT code, on a perfect, fully ordered crystal, which may really be disordered, or stable only at another pressure or temperature. The main method, r²SCAN, relaxed it at 0 K within its space group, and searched its primitive cell for a lower electronic or magnetic state. Its Fermi surface is in r²SCAN, PBEsol, LAK (the meta-GGA of Lebeda, Aschebrock and Kümmel), HSE06 and r²SCAN with spin–orbit coupling, all from that structure and any moments, with no further search. Spin–orbit coupling is left out unless it's named. The interpolated bands were cut into sheets at a row of energies, for a thermal mean at 295 K, and Chambers's formula was summed over the electrons' semiclassical orbits on them, without magnetic breakdown. Except in any section on phonons, the scattering isn't calculated. Every state is assumed to have either the same mean free path λ or the same relaxation time, whose size then cancels from the weak-field Hall coefficient.", "definitions": "The Hall tensor R is that of E = (R B) × J, and is negative for electrons. Its mean is a third of its trace. The Hall density is 1/|eR|, from that mean, and counts the carriers only for a single round pocket. ρλ is the resistivity times an equal path, and its mean is that of the mean conductivity. The Hall mobility is the size of the mean R over the mean resistivity, so in an anisotropic metal it mixes directions. It's left out where the anisotropy is extreme, or puts it above the mobility for every choice of axes. The ballistic conductance is per area of the named plane. x lies along a, y in the plane of a and b, and z at right angles to both.", "tests": "Our tests, as shares of a Hall tensor's largest component (or of 0.5e-10 m³/C, if that is more), for assumed scattering: in the main method, finer meshes and sheets moved about 4,000 metals' tensors at 0 K by a median 0.3%, about one in 100 by over 10%, and the worst by 56%. Our own sum over the triangles stands in for the orbits where the usual sheets failed, where ρλ differs over tenfold between directions, or where the tensors at 0 and 295 K lie very far apart. In PBEsol, VASP with BoltzTraP2 repeated 131 cells of up to 8 atoms within a median 2.5% for equal paths and 5% for equal times, though a tenth were over about 20% off, and the worst 73%. The finer settings moved the mean transverse magnetoresistance at 100 T nm by a median 0.3% of itself and up to 20%, where it's over 0.001%. HSE06's k-mesh is twice as coarse as the others', and neither it nor the phonons' meshes were tested.", "lab_check": "Our Hall coefficients missed their lab check, which was fixed beforehand for equal paths. In 15 nonmagnetic compounds at room temperature, two of them silicides and none an aluminide, the main method's differed from the measured ones by a median 59%, with one sign wrong, and 5 of 14 elements' signs were wrong too. For equal times the compounds' differed by 57%, with no sign wrong. With the phonons' own scattering they differed by 39%, with no sign wrong, in the 14 that gave a value. Most of the measurements are of films or were read off figures, and three doubtful ones were left out. Other studies of three of our worst misses, which we looked for only afterwards, differ from those used by up to tenfold and lie nearer to ours, so these figures may overstate our errors up to twofold.", "series": ["Crystals in P4_2/mnm with 4+8 In and 4 X in the primitive cell: Hall coefficients"], "doubts": ["Some of these results are doubtful; see the notes after them."], "with_the_phonons'_scattering": "Its phonons weren't calculated, so its stability is unchecked too.", "Hall_coefficient_at_295_K_for_assumed_scattering_1e-10_m3_C": {"r²SCAN": {"equal_mean_free_paths": {"field along a": 6.73, "field along c": -11.5, "mean": 0.635}, "equal_relaxation_times": {"field along a": -0.001, "field along c": -13.4, "mean": -4.48}}, "PBEsol": {"equal_mean_free_paths": {"field along a": 7.03, "field along c": -14.7, "mean": -0.215}, "equal_relaxation_times": {"field along a": 0.805, "field along c": -14.8, "mean": -4.39}}, "LAK": {"equal_mean_free_paths": {"field along a": 7.27, "field along c": -8.44, "mean": 2.03}, "equal_relaxation_times": {"field along a": 0.521, "field along c": -12.3, "mean": -3.77}}, "HSE06": {"equal_mean_free_paths": {"field along a": 9.09, "field along c": -3.16, "mean": 5.0}, "equal_relaxation_times": {"field along a": 2.96, "field along c": -10.4, "mean": -1.49}}, "r²SCAN with spin–orbit coupling": {"equal_mean_free_paths": {"field along a": 6.54, "field along c": -10.8, "mean": 0.772}, "equal_relaxation_times": {"field along a": -0.973, "field along c": -13.5, "mean": -5.15}}}, "its_mean_for_equal_paths": {"sign": "The methods disagree on its sign.", "range_across_methods_1e-10_m3_C": 5.21, "as_percent_of_their_mean_size": 300.0, "equal_times_give_the_opposite_sign_in": ["r²SCAN", "LAK", "HSE06", "r²SCAN with spin–orbit coupling"]}, "by_band_in_r²SCAN_for_equal_paths": {"about": "The bands near the Fermi level, upwards in energy, but for those with next to no part. Two that a screw axis sticks together on a face of the zone count as one.", "bands": [{"percent_of_the_conductivity": 52.6, "part_of_the_mean_Hall_coefficient_1e-10_m3_C": 17.4}, {"percent_of_the_conductivity": 46.0, "part_of_the_mean_Hall_coefficient_1e-10_m3_C": -15.6}, {"percent_of_the_conductivity": 1.4, "part_of_the_mean_Hall_coefficient_1e-10_m3_C": -1.24}]}, "magnetoresistance": {"about": "The rise of the resistivity in a field, in % and to no finer than 0.001, for equal paths. It depends only on the field times the path. A mean is over fields and currents along x, y and z. These values have no lab check.", "transverse_mean": {"r²SCAN": {"100 T nm": 2.6, "1000 T nm": 80.0}, "PBEsol": {"100 T nm": 2.5, "1000 T nm": 78.0}, "LAK": {"100 T nm": 2.6, "1000 T nm": 80.0}, "HSE06": {"100 T nm": 2.8, "1000 T nm": 85.0}, "r²SCAN with spin–orbit coupling": {"100 T nm": 2.7, "1000 T nm": 85.0}}, "longitudinal_mean": {"r²SCAN": {"100 T nm": 1.8, "1000 T nm": 42.0}, "PBEsol": {"100 T nm": 1.8, "1000 T nm": 41.0}, "LAK": {"100 T nm": 1.9, "1000 T nm": 43.0}, "HSE06": {"100 T nm": 2.1, "1000 T nm": 44.0}, "r²SCAN with spin–orbit coupling": {"100 T nm": 1.8, "1000 T nm": 38.0}}, "in_r²SCAN_at_100_T_nm": {"field along x": {"current along x": 2.2, "current along y": 2.6, "current along z": 3.0}, "field along y": {"current along x": 2.6, "current along y": 2.2, "current along z": 3.0}, "field along z": {"current along x": 2.0, "current along y": 2.0, "current along z": 1.0}}}, "Fermi_surface": {"r²SCAN": {"rho_lambda_1e-16_ohm_m2": {"along a": 45.0, "along c": 36.3, "mean": 41.7}, "mean_speed_1e5_m_s": 4.3, "ballistic_conductance_1e15_S_m2": {"(001)": 0.2, "(100)": 0.176, "(110)": 0.167, "(101)": 0.181, "(111)": 0.179}}, "PBEsol": {"rho_lambda_1e-16_ohm_m2": {"along a": 45.2, "along c": 35.0, "mean": 41.2}, "mean_speed_1e5_m_s": 4.02, "ballistic_conductance_1e15_S_m2": {"(001)": 0.206, "(100)": 0.176, "(110)": 0.167, "(101)": 0.184, "(111)": 0.181}}, "LAK": {"rho_lambda_1e-16_ohm_m2": {"along a": 45.2, "along c": 37.6, "mean": 42.4}, "mean_speed_1e5_m_s": 4.38, "ballistic_conductance_1e15_S_m2": {"(001)": 0.195, "(100)": 0.175, "(110)": 0.166, "(101)": 0.177, "(111)": 0.176}}, "HSE06": {"rho_lambda_1e-16_ohm_m2": {"along a": 45.6, "along c": 43.0, "mean": 44.7}, "mean_speed_1e5_m_s": 5.83, "ballistic_conductance_1e15_S_m2": {"(001)": 0.175, "(100)": 0.169, "(110)": 0.162, "(101)": 0.166, "(111)": 0.168}}, "r²SCAN with spin–orbit coupling": {"rho_lambda_1e-16_ohm_m2": {"along a": 45.6, "along c": 37.0, "mean": 42.3}, "mean_speed_1e5_m_s": 4.21, "ballistic_conductance_1e15_S_m2": {"(001)": 0.197, "(100)": 0.173, "(110)": 0.165, "(101)": 0.178, "(111)": 0.177}}}, "at_0_K": {"Hall_coefficient_1e-10_m3_C": {"r²SCAN": {"equal_mean_free_paths": {"field along a": 7.13, "field along c": -11.7, "mean": 0.847}, "equal_relaxation_times": {"field along a": 0.391, "field along c": -13.3, "mean": -4.17}}, "PBEsol": {"equal_mean_free_paths": {"field along a": 7.49, "field along c": -14.9, "mean": 0.031}, "equal_relaxation_times": {"field along a": 1.04, "field along c": -14.9, "mean": -4.26}}, "LAK": {"equal_mean_free_paths": {"field along a": 8.39, "field along c": -7.44, "mean": 3.12}, "equal_relaxation_times": {"field along a": 1.19, "field along c": -12.0, "mean": -3.22}}, "HSE06": {"equal_mean_free_paths": {"field along a": 9.59, "field along c": -3.12, "mean": 5.35}, "equal_relaxation_times": {"field along a": 3.57, "field along c": -10.3, "mean": -1.04}}, "r²SCAN with spin–orbit coupling": {"equal_mean_free_paths": {"field along a": 7.24, "field along c": -10.9, "mean": 1.18}, "equal_relaxation_times": {"field along a": 0.192, "field along c": -13.1, "mean": -4.24}}}, "largest_change_of_a_component_with_finer_meshes_and_sheets_in_r²SCAN": {"equal_mean_free_paths": {"1e-10_m3_C": 0.016, "percent_of_the_largest_component": 0.1}, "equal_relaxation_times": {"1e-10_m3_C": 0.026, "percent_of_the_largest_component": 0.2}}}, "copper_calculated_likewise": {"Hall_coefficient_at_295_K_1e-10_m3_C": {"with_the_phonons'_scattering": {"r²SCAN": -0.399, "PBEsol": -0.389, "RPBE": -0.477}, "equal_mean_free_paths": {"r²SCAN": -0.357, "PBEsol": -0.358, "LAK": -0.35, "HSE06": -0.375}, "equal_relaxation_times": {"r²SCAN": -0.452, "PBEsol": -0.453, "LAK": -0.444, "HSE06": -0.472}}, "transverse_magnetoresistance_at_100_T_nm_percent": {"r²SCAN": 0.027, "PBEsol": 0.027, "LAK": 0.027, "HSE06": 0.028}}, "structure_in_r²SCAN": {"conventional_cell": {"lengths_A": [6.8083, 6.8083, 7.074], "angles_deg": [90.0, 90.0, 90.0]}, "primitive_vectors_A": [[6.8083, 0.0, 0.0], [0.0, 6.8083, 0.0], [0.0, 0.0, 7.074]], "fractional_sites": [["Co", 0.1528, 0.1528, 0.0], ["Co", 0.8472, 0.8472, 0.0], ["Co", 0.3472, 0.6528, 0.5], ["Co", 0.6528, 0.3472, 0.5], ["In", 0.0, 0.5, 0.0], ["In", 0.0, 0.5, 0.5], ["In", 0.5, 0.0, 0.5], ["In", 0.5, 0.0, 0.0], ["In", 0.3459, 0.3459, 0.2579], ["In", 0.6541, 0.6541, 0.2579], ["In", 0.1541, 0.8459, 0.7579], ["In", 0.8459, 0.1541, 0.7579], ["In", 0.1541, 0.8459, 0.2421], ["In", 0.8459, 0.1541, 0.2421], ["In", 0.3459, 0.3459, 0.7421], ["In", 0.6541, 0.6541, 0.7421]]}, "notes_on_the_results": {"doubts": ["In HSE06 the program warned of a possible lower state, with a gap or unpaired spins, though true metals can get that warning too. None was searched for.", "The mean Hall coefficient's sign depends on the scattering: r²SCAN's for equal paths is the opposite of that for equal times, and so may be wrong.", "In r²SCAN its bands' parts of the mean Hall coefficient for equal paths nearly cancel, so unequal scattering could change even its sign."]}, "run_times": ["r²SCAN relaxation of the crystal, with a search for lower electronic states, in our DFT code (16 atoms): 211 s on 32 vCPUs (AMD EPYC).", "r²SCAN Fermi sheets at 295 K, with their orbits in a magnetic field, in our DFT code (16 atoms): 213 s on 16 vCPUs (AMD EPYC).", "r²SCAN Fermi sheets at 0 K, with their orbits in a magnetic field, in our DFT code, 2 runs (16 atoms): 30 to 82 s each on 16 vCPUs (AMD EPYC, Intel Xeon).", "PBEsol Fermi sheets at 295 K, with their orbits in a magnetic field, in our DFT code (16 atoms): 125 s on 16 vCPUs (AMD EPYC).", "PBEsol Fermi sheets at 0 K, with their orbits in a magnetic field, in our DFT code (16 atoms): 23 s on 16 vCPUs (AMD EPYC).", "LAK Fermi sheets at 295 K, with their orbits in a magnetic field, in our DFT code (16 atoms): 184 s on 16 vCPUs (Intel Xeon).", "LAK Fermi sheets at 0 K, with their orbits in a magnetic field, in our DFT code (16 atoms): 35 s on 16 vCPUs (AMD EPYC).", "HSE06 Fermi sheets at 295 K, with their orbits in a magnetic field, in our DFT code (16 atoms): 172 s on 16 vCPUs (AMD EPYC).", "HSE06 Fermi sheets at 0 K, with their orbits in a magnetic field, in our DFT code (16 atoms): 122 s on 16 vCPUs (AMD EPYC).", "r²SCAN with spin–orbit coupling Fermi sheets at 295 K, with their orbits in a magnetic field, in our DFT code (16 atoms): 413 s on 16 vCPUs (Intel Xeon).", "r²SCAN with spin–orbit coupling Fermi sheets at 0 K, with their orbits in a magnetic field, in our DFT code (16 atoms): 122 s on 16 vCPUs (AMD EPYC)."]}